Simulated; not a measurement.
{"formula": "Mn3PdN", "space_group": "Pm-3m", "property": "magnetic moments under pressure", "method": {"name": "r²SCAN, from cells of slightly less and more volume with the shape and atoms relaxed, at 0 K", "program": "dft", "known_error": "In our tests of r²SCAN on three strongly magnetic metals, the net moment's fall with pressure was within 12% of the measured one in two of them, but three times too small in YFe₂, and in 29 crystals whose d ln m/d ln V was 1 or more, another meta-GGA found no magnetic order in half, and typically differed by a factor of two in the rest."}, "notes": ["r²SCAN can give V, Cr or Mn moments that are too large, or that the real metal lacks, and may then make it far too soft. In one test, on ten metals in which a third or more of the atoms were of those elements and had at least 1 μB, three bulk moduli were 24 to 43% below the measured ones, and the rest within 18%.", "The remaining notes are on the crystal's structure and ground state.", "r²SCAN can give a metal moments that are too large, or that the real one lacks, and can choose the wrong order.", "r²SCAN's large moments on Mn made several metals' volumes over 5% too large in our tests."], "caution": "The crystal's structure or ground state is in some doubt; see the notes after the results.", "values": {"log_moment_slope_with_log_volume": 0.66, "hydrostatic_bulk_modulus_GPa": 136}, "structure": {"cell": {"a": 3.979}, "sites": [["Mn", "3c", 0, 0.5, 0.5], ["Pd", "1a", 0, 0, 0], ["N", "1b", 0.5, 0.5, 0.5]], "relaxed_in": "r²SCAN", "starting_structure": "a measured one from the Crystallography Open Database"}, "ground_state": {"method": "r²SCAN", "program": "dft", "energy_above_hull_meV_per_atom": 0, "magnetic_order": "antiferromagnetic"}, "notes_on_the_results": {"notes": ["With 2% less and more volume (steps of 0.02 in ln V), and the shape and atoms relaxed, in the same magnetic order, the pressure changes by +2.83 and −2.60 GPa, which is a bulk modulus of 136 GPa.", "The integral of the spin density's size, which is 2.37 μB per atom, changes by −1.35% when squeezed and by +1.28% when stretched, so d ln m/d ln V is 0.66.", "The remaining notes are on the crystal's structure and ground state.", "In its magnetic order, a distortion strains the crystal by up to 1.2% and shifts atoms by up to 0.05 Å, which is averaged out in the structure that is given."]}, "run_times": {"this_property": ["r²SCAN relaxation in a fixed cell, 5 runs (10 atoms, 720 k-points, spin-polarised): from 34 s (1 step) to 65 s (2 steps) on 16 vCPUs, summing to 4.0 min."]}}